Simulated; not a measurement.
{"formula": "C26H18Cl2N2Pd", "space_group": "P-1", "property": "refractive index and optical absorption", "method": {"name": "r²SCAN+rVV10 by independent particles, moved to HSE06's gap, without excitons, local fields, phonons or spin–orbit coupling", "program": "dft", "known_error": "In our tests on three crystals of molecules or rare-gas atoms the refractive index was 6 to 9% too high, partly because their relaxed cells are denser than the measured ones."}, "notes": ["If this gap lies between the filled and the empty d levels of Pd, excitations within that shell can absorb light far below it.", "The onsets rest on HSE06's gap, which is too narrow in such crystals, and leave out excitons, which lower a real edge and so take back much of that error, or reverse it. In our two tests, that gap lay 0.3 and 0.4 eV above the measured edge of absorption.", "Coordinates of k are in the reciprocal axes of the conventional cell."], "caution": "The crystal's structure or ground state is in some doubt; see the notes after the results.", "values": {"refractive_index_at_long_wavelengths": 1.98, "electronic_permittivity": 3.94, "refractive_index_at_589_nm": 2.15, "refractive_index_at_589_nm_by_polarisation": {"at 37° from a": 1.69, "at 25° from b": 2.19, "at 32° from c": 2.49}, "birefringence_at_long_wavelengths": 0.629, "birefringence_at_589_nm": 0.801, "abbe_number": null, "onset_of_direct_absorption_at_1_per_μm_eV": 2.57, "onset_above_band_gap_eV": 0.07, "onset_of_direct_absorption_at_10_per_μm_eV": 2.87, "direct_absorption_at_589_nm_per_μm": 0, "efficiency_of_an_ideal_solar_cell_0.5_μm_thick_by_direct_absorption_percent": 10.8}, "structure": {"cell": {"a": 8.034, "b": 8.832, "c": 8.964, "alpha": 66.47, "beta": 75.54, "gamma": 67.21}, "sites": [["N", "2i", 0.1019, 0.7574, 0.9765], ["H", "2i", 0.0488, 0.3175, 0.5233], ["H", "2i", 0.1293, 0.0062, 0.2308], ["H", "2i", 0.1627, 0.4299, 0.667], ["H", "2i", 0.1968, 0.0419, 0.4667], ["H", "2i", 0.1917, 0.7664, 0.2344], ["H", "2i", 0.3196, 0.3076, 0.9099], ["H", "2i", 0.3968, 0.5235, 0.4254], ["H", "2i", 0.4564, 0.7665, 0.6134], ["H", "2i", 0.48, 0.1914, 0.1534], ["Pd", "1a", 0, 0, 0], ["C", "2i", 0.0163, 0.3068, 0.4185], ["C", "2i", 0.0619, 0.7352, 0.85], ["C", "2i", 0.0632, 0.1273, 0.256], ["C", "2i", 0.101, 0.5557, 0.6843], ["C", "2i", 0.1007, 0.1481, 0.3861], ["C", "2i", 0.1428, 0.5717, 0.821], ["C", "2i", 0.216, 0.6221, 0.0811], ["C", "2i", 0.2598, 0.4329, 0.9286], ["C", "2i", 0.2564, 0.6418, 0.2157], ["C", "2i", 0.2983, 0.4546, 0.0601], ["C", "2i", 0.3707, 0.5047, 0.3223], ["C", "2i", 0.4172, 0.3163, 0.1724], ["C", "2i", 0.4528, 0.3401, 0.3012], ["Cl", "2i", 0.227, 0.0819, 0.8026]], "relaxed_in": "r²SCAN+rVV10", "starting_structure": "a measured one from the Crystallography Open Database"}, "ground_state": {"method": "r²SCAN+rVV10", "program": "dft", "energy_above_hull_meV_per_atom": 202, "magnetic_order": "none"}, "notes_on_the_results": {"notes": ["Every transition is moved up by 0.66 eV, which makes the least direct gap 2.57 eV, as in HSE06. The band gap in HSE06 is 2.50 eV, and without phonons nothing is absorbed between the two.", "The transition across r²SCAN+rVV10's least direct gap, at the zone-boundary point k = (0.5, 0, 0.5), is weak: its Kane energy 2|p|²/m is 0.40 eV, as a mean over polarisations. The first transition at that point whose mean Kane energy is 1 eV or more lies 1.06 eV higher.", "Some polarisation reaches 1 per μm at 2.57 eV, and at 2.98 eV all of them do, a spread of 0.41 eV. The first polarisation lies at 26° from b and the last at 54° from a, 81° apart.", "Up to 10 eV, the mean ε₂, smoothed by 0.1 eV, has 6 peaks, of which the lowest in energy and the most prominent are 1.9 at 3.0 eV, 6.0 at 4.7 eV, 4.0 at 5.3 eV and 2.3 at 7.6 eV.", "The mean index rises by 0.3065 from 656 to 486 nm, for an Abbe number of 3.8, which doesn't count, since the crystal absorbs at or near those wavelengths.", "Sunlight (AM1.5G) offers 6.2 mA/cm² above the band gap of 2.50 eV, of which a film 500 nm thick on a mirror, with no reflection at its front, absorbs 5.3 by direct transitions. With only the radiative loss of a perfect absorber with that gap, a film's efficiency would be 10.8%.", "The remaining notes are on the crystal's structure and ground state.", "In our tests on crystals of molecules, so narrow a gap in r²SCAN+rVV10 was typically 25 to 40% narrower than HSE06's."]}, "run_times": {"this_property": ["HSE06 single point with band energies (49 atoms, 3×3×3 k-mesh, bands at 7 k-points): 31 s on 32 vCPUs (AMD EPYC).", "r²SCAN+rVV10 single point with independent-particle optics (49 atoms, 36 k-points, 212 bands, k·p interpolation between the k-points): 46 s on 16 vCPUs (AMD EPYC).", "r²SCAN+rVV10 single point with independent-particle optics (49 atoms, 36 k-points, 1 k-point for the optics, 70 empty bands): 27 s on 16 vCPUs (AMD EPYC).", "Together these used 36 vCPU-minutes."]}}